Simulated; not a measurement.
{"formula": "VAu4", "space_group": "I4/m", "property": "surface energy and work function", "of": {"face": "(1 2 1)", "termination": "VAu4, with VAu4 at 2.35 Å beneath it as cut"}, "method": {"name": "r²SCAN on a slab", "program": "dft", "known_error": "In our r²SCAN tests on four faces of Fe and Ni, work functions were 0.25 to 1.0 eV too low, and Fe's mean surface energy matched measurement; other magnets' are untested."}, "notes": ["The slab was started in the crystal's magnetic order, and no other was tried at the face.", "The surface stress is rough: in our test on one face of a metal, it went from 0.8 to 1.9 N/m with the mesh and the thickness.", "The moments are sizes, for each element's outermost atoms, however deep those lie. Each is within a sphere whose radius is about 0.4 of its atom's shortest bond, so a change in that bond at the face changes the value by that alone.", "The cut breaks 24.8 Au–Au (2.82 to 2.98 Å) and 16.6 V–Au (2.84 to 2.92 Å) bonds per nm², for the two new faces together.", "The slab is bare and stoichiometric. A learned potential (PET-OMat) chose its cut and starting positions, from which r²SCAN relaxed it. A reconstruction may have been missed, and no other thickness was tried.", "The values leave out spin–orbit coupling.", "The remaining notes are on the crystal's structure and ground state.", "r²SCAN can give a metal moments that are too large, or that the real one lacks, and can choose the wrong order."], "caution": "The crystal's structure or ground state is in some doubt; see the notes after the results.", "values": {"surface_energy_J_per_m2": 1.08, "work_function_eV": 4.81, "tensile_surface_stress_averaged_over_directions_N_per_m": 3.0, "outer_atoms_move_out_from_slab_middle_A": {"Au": 0.06, "V": -0.09}, "moment_within_spheres_of_topmost_atoms_μB": {"V": 2.44}, "their_moment_within_spheres_in_the_crystal_μB": {"V": 2.39}}, "structure": {"cell": {"a": 6.528, "c": 3.997}, "sites": [["V", "2a", 0, 0, 0], ["Au", "8h", 0.2052, 0.3971, 0]], "relaxed_in": "r²SCAN", "starting_structure": "a calculated one from the Materials Project", "slab": {"atoms": 30, "thickness_A": 14.1, "surface_cell": {"a": 5.04, "b": 7.58, "gamma": 108.4}}}, "ground_state": {"method": "r²SCAN", "program": "dft", "energy_above_hull_meV_per_atom": 17, "magnetic_order": "antiferromagnetic"}, "notes_on_the_results": {"notes": ["The remaining notes are on the crystal's structure and ground state.", "In its magnetic order, a distortion strains the crystal by up to 0.4%, which is averaged out in the structure that is given."]}, "run_times": {"this_property": ["The learned potential PET-OMat, first guess at the structure, which DFT may not use (10 atoms): 13 s on 4 vCPUs (AMD EPYC).", "The learned potential PET-OMat, screening and relaxations of candidate slabs, 3 runs (at most 96 atoms): from 35 s (1 face) to 2.2 min (15 faces) on 16 vCPUs, summing to 3.5 min.", "r²SCAN relaxation in a fixed cell, 3 runs (spin-polarised, cell with vacuum, 4 steps): from 3.8 min to 19 min (both of those: 30 atoms, 40 k-points) on 16 vCPUs (AMD EPYC), summing to 29 min.", "r²SCAN single point, 6 runs (spin-polarised): from 1.7 min (10 atoms, 1,320 k-points) to 22 min (30 atoms, 88 k-points, cell with vacuum) on 16 vCPUs (AMD EPYC), summing to 41 min.", "Together these used 20 vCPU-hours.", "These runs were for 3 cuts of its faces together."]}}